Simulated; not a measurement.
{"formula": "LaAtBr", "space_group": "Cmcm", "property": "optical response and colour of a metal", "method": {"name": "r²SCAN+rVV10", "program": "dft", "known_error": "In our tests on 21 metals, its reflectance near 633 nm missed the measured one by 4 percentage points in the median, but by 19 to 28 in copper, TiN and AuAl₂, and in an earlier test by 38 in VN."}, "notes": ["The spectrum is that of independent particles, without local fields or spin–orbit coupling. The free electrons' damping isn't calculated, but taken as 0.1 eV. The transitions between bands are smeared by 0.1 eV, and their lifetimes, which would smooth peaks and dips, are left out.", "A reflectance is a flat surface's at normal incidence, and the colour is that of its mirror reflection in daylight. They and ε are means over polarisations. The film is free-standing and has that mean ε, and the sunlight is AM1.5G. The sphere is far smaller than the wavelength, and a value for a range is a mean over photon energy. The dip is the lowest clear local minimum from 390 to 750 nm, and its place is only rough.", "Local fields would change ε most for light polarised perpendicular to its layers. r²SCAN+rVV10 misplaces the f levels of La, so the transitions from or to them are unreliable.", "The lowest plasmon is taken as the first energy at which ε₁ rises through zero with an ε₂ under 2, or under 5 if that zero is sharp. The strongest peak of energy loss can lie far higher. Over 8 eV ε₁ often grazes zero, so the plasmon can be many eV wide, and another zero could have counted. Its energy hasn't been tested against measurement.", "The remaining notes are on the crystal's structure and ground state.", "Nearly all the compounds of At from which the hull is built are copies of like elements' compounds, so a missing competing phase is likelier than usual.", "Spin–orbit coupling, left out unless a result names it, is strong in At. In our r²SCAN tests it raised four astatides' formation energies by 0.2 eV per At atom, lowered KAtF₄'s by as much, and narrowed the astatides' gaps by up to 0.9 eV."], "structure": {"cell": {"a": 5.417, "b": 14.424, "c": 5.45}, "sites": [["La", "4c", 0, 0.2498, 0.25], ["At", "4c", 0, 0.6043, 0.25], ["Br", "4c", 0, 0.8634, 0.25]], "relaxed_in": "r²SCAN+rVV10", "starting_structure": "a guess, made by putting other elements into another crystal's structure, with its cell estimated from like compounds, by learned potentials and a fit to DFT's volumes"}, "values": {"unscreened_plasma_energy_of_free_electrons_eV": 2.41, "least_unscreened_plasma_energy_over_polarisations_eV": 0.36, "polarisation_of_plasmon_and_onset": "along c", "lowest_plasmon_eV": 8.87, "interband_onset_eV": 0.6, "reflectance_percent": {"450 nm": 13, "550 nm": 13, "633 nm": 18, "650 nm": 18}, "permittivity_at_633_nm": {"ε1": 2.7, "ε2": 2.4}, "dip_in_reflectance": {"wavelength_nm": 450, "reflectance_percent": 13}, "interband_ε2": {"0.5 eV": 0.2, "0.75 eV": 2.3, "1 eV": 4.7, "1.25 eV": 7.1, "1.5 eV": 2.9, "2 eV": 2.1, "3 eV": 0.76, "5 eV": 5.3}, "colour_CIELAB": {"L*": 44, "a*": 5, "b*": 2, "C*": 5}, "sunlight_absorbed_by_an_opaque_piece_percent": 76, "daylight_through_a_10_nm_film_percent": 82, "width_of_hyperbolic_range_eV": 0.4, "absorption_of_a_small_sphere_in_water_um2_per_um3": {"400 to 700 nm": 8.9, "700 to 1350 nm": 12}, "mean_interband_ε2_from_800_to_2500_nm": 3.8}, "ground_state": {"method": "r²SCAN+rVV10", "program": "dft", "energy_above_hull_meV_per_atom": 32, "magnetic_order": "none"}, "notes_on_the_results": {"notes": ["The free electrons' plasma energy is 2.41 eV (2.9 along a, 0.4 along b and 3.0 along c). The plasmon is given for light polarised along c, where the crystal conducts best. That polarisation's ε₁ first rises through zero at 0.85 eV, but with an ε₂ of 6.5 that is too damped to count as a plasmon. The lowest zero that is sharp, or has little loss, is the plasmon at 8.87 eV. By axis, the lowest plasmons are: 7.31 eV (a zero at 0.84 eV is too damped) along a, none under 8 eV (a zero at 0.10 eV is too damped) along b and none under 8 eV (a zero at 0.85 eV is too damped) along c.", "Up to 8 eV, the mean ε₂ of the transitions between bands has local peaks of 7.3 at 1.2 eV and 9.2 at 6.0 eV. For light polarised along c, the ε₂ of the transitions between bands first reaches 1 at 0.60 eV. A clear window, in which it stays under 1 just above the plasmon, is looked for only where the plasmon lies under 5 eV.", "At 633 nm, depending on the polarisation, it reflects 20% along a, 15% along b and 19% along c, a contrast of 4 points by the unrounded values.", "Between 0.5 and 5 eV, a small sphere of it in water absorbs with its most prominent peak at 1.46 eV, where its cross-section for each volume is 23 μm² per μm³ and ε is −1.6 + 4.1i for the polarisation that absorbs most. The sphere's plasmon needs ε₁ near −3.5 and a small ε₂.", "From 0.3 eV, the lowest energy that is looked at, to 0.70 eV the crystal is hyperbolic: ε₁ is negative for one polarisation and positive for another, and in both larger in size than ε₂. The loss matters least at 0.46 eV, where ε is −29 + 8.6i along a, 5.2 + 0.21i along b and −29 + 8.8i along c. Its upper end is set by the negative ε₁, and just beyond it ε is −4.8 + 5.2i along c.", "The remaining notes are on the crystal's structure and ground state.", "The crystal's relaxation began in space group P2_1/m with 6 atoms in the primitive cell, and ended within 0.03 Å of the higher symmetry of space group Cmcm."]}, "run_times": {"this_property": ["r²SCAN+rVV10 single point with independent-particle optics (6 atoms, 270 k-points, 81 empty bands, k·p interpolation between the k-points): 37 min on 4 vCPUs (AMD EPYC)."]}}